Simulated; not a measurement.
{"series": "A molecule breaks one of a surface atom's bonds (the etchant: F₂; the proton's relay: none; the surface: Si(100)-(2×1), with one H on each dimer atom; the site: 1; the bond: to *Si (a back bond); the atom's end groups: H; the atom's bonds to the solid: 3)", "what_changes": "the reacting element", "about": "These values are gathered from the members' own records, and the series may have further members that aren't given here. A pair of members is compared in the methods that have both. The methods disagree on it if two put it in opposite orders, each by more than any stated margin, and it's otherwise too close to tell if one is within that margin. Signs are counted likewise. A percentage is null where the mean size is within the margin. Agreement between methods doesn't show that they're right.", "quantities": [{"quantity": "the reaction energy, in eV", "methods_and_checks": ["Plane-wave PAW DFT on slabs in VASP 6.6.1, with no zero-point terms. A learned potential proposed the structures, r²SCAN+rVV10 converged them, and any other method is a single point on those. Where 17 saddles from the same search were set against experiments, mostly for small molecules on silicon and metals, r²SCAN+rVV10's energy from the gas was off by 0.38 eV on average (70% of their mean size), and too low in 16. Against seven measured activation energies of eliminations from silanes, halodisilanes and germanes in the gas, r²SCAN+rVV10 with zero-point terms was off by 0.18 eV on average (8%), and missed our mark on the changes between like reactions (0.28 eV off, or about 100% of their mean size). On those molecules ωB97M-V (7%) and CCSD(T) (5%) met our marks. The highest step of one atom's removal didn't predict the measured activation energies of eight whole etches of Si and SiO₂, and missed our mark. Three of those, all by halogens or their atoms, had a stage for which no path to a stable product was found, and the other five were off by 0.8 eV on average (about 80%). These checks, and any counts of repeated searches, are from calculations in our DFT code, another code. The quickest 26 of 28 steps that were searched afresh in both codes had the same sort of outcome, though in one a search found only a part of the path. Their r²SCAN+rVV10 barriers and other energies differed by a mean 0.018 eV (under 2%), and by at most 0.05 eV but for two reaction energies (0.13 and 0.28 eV), whose searches probably found different products. The other 2 weren't compared. RPBE has no dispersion term, so can put a state that dispersion binds, as it does a large adsorbed molecule, far too high. The methods' agreement is therefore also counted without it."], "members": [{"member": "C", "note": "Its own record lists a doubt. A search for the etchant's first reaction there has a record of its own. It's to the lowest product found. The first search's product gives -4.95 eV in r²SCAN+rVV10.", "r²SCAN+rVV10": -5.2, "HSE06-D3(BJ)": -5.02, "rev-vdW-DF2": -4.92, "RPBE": -4.32}, {"member": "Sn", "note": "Its own record lists a doubt. A search for the etchant's first reaction there has a record of its own.", "r²SCAN+rVV10": -6.24, "HSE06-D3(BJ)": -5.89, "rev-vdW-DF2": -5.97, "RPBE": -5.38}], "agreement": {"margin": 0.03, "all methods but RPBE": {"on_each_member's_sign": {"agree": 2, "disagree": 0}, "on_each_pair's_order": {"agree": 1, "disagree": 0}}, "all methods": {"on_each_member's_sign": {"agree": 2, "disagree": 0}, "on_each_pair's_order": {"agree": 1, "disagree": 0}}, "HSE06-D3(BJ) against r²SCAN+rVV10": {"on_each_member's_sign": {"agree": 2, "disagree": 0}, "on_each_pair's_order": {"agree": 1, "disagree": 0}, "mean_difference": 0.265, "mean_absolute_difference_as_percent_of_the_mean_size": 4.6, "mean_absolute_difference_in_changes_between_members_as_percent_of_their_mean_size": 16.3}, "rev-vdW-DF2 against r²SCAN+rVV10": {"on_each_member's_sign": {"agree": 2, "disagree": 0}, "on_each_pair's_order": {"agree": 1, "disagree": 0}, "mean_difference": 0.275, "mean_absolute_difference_as_percent_of_the_mean_size": 4.8, "mean_absolute_difference_in_changes_between_members_as_percent_of_their_mean_size": 1.0}, "RPBE against r²SCAN+rVV10": {"on_each_member's_sign": {"agree": 2, "disagree": 0}, "on_each_pair's_order": {"agree": 1, "disagree": 0}, "mean_difference": 0.87, "mean_absolute_difference_as_percent_of_the_mean_size": 15.2, "mean_absolute_difference_in_changes_between_members_as_percent_of_their_mean_size": 1.9}}}]}